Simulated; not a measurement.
{"formula": "Nb4CrSi3", "space_group": "I4/mcm", "property": "orbital make-up of the electronic states", "method": {"name": "r²SCAN, with Löwdin's projections of the states", "program": "our DFT code", "known_error": "In our tests on 61 crystals, our DFT code and VASP agreed within 0.05 eV on a centre and 1 point on a share nine times in ten, but another choice of orbitals often changes a share by 10 to 60% of itself, and typically moves a centre by 0.1 eV, or by 0.3 for an early metal's d and 0.7 for a metal's p."}, "notes": ["Our DFT code projects the states on free atoms' orbitals, made orthogonal by Löwdin's method, and our own script averages over energy, so counts and shares are approximate.", "A shell's centre is the mean energy of the middle 80% of its filled states, over all its element's atoms, and its marks are the means around their 10% and 90% points. Its count includes its share of the bonds, so a formally empty shell has one too.", "Energies are from the Fermi level, and states are counted down to −17 eV. A shell may have gaps between its marks, so its centre is a mean and needn't be a level. Weight in a distant band can pull a mark far out, and the centre too.", "Densities of states are of both spins, and are converged to about 5%, except beside narrow peaks and in dips. Those at the Fermi level are averaged over about 0.1 eV, so beside a steep edge they take in its tail.", "The rest of the states lies in shells that aren't named, such as most elements' outer s, or in no orbital, as between the atoms. Most metals' empty p shells aren't projected on, so their neighbours' counts and shares take in part of that weight.", "The remaining notes are on the crystal's structure and ground state.", "r²SCAN can give a metal moments that are too large, or that the real one lacks, and can choose the wrong order."], "structure": {"cell": {"a": 9.96, "c": 4.938}, "sites": [["Nb", "16k", 0.0808, 0.2186, 0], ["Cr", "4b", 0, 0.5, 0.25], ["Si", "4a", 0, 0, 0.25], ["Si", "8h", 0.1566, 0.6566, 0]], "relaxed_in": "r²SCAN", "starting_structure": "a calculated one from the Materials Project"}, "values": {"filled_shells": {"Nb 4d": {"electrons_per_atom": 4.4, "centre_eV": -2.54, "lower_mark_eV": -6.1, "upper_mark_eV": -0.6}, "Cr 3d": {"electrons_per_atom": 5.0, "centre_eV": -2.37, "lower_mark_eV": -4.3, "upper_mark_eV": -0.7}, "Si 3p": {"electrons_per_atom": 2.9, "centre_eV": -3.75, "lower_mark_eV": -6.2, "upper_mark_eV": -1.7}}, "states_at_the_fermi_level_per_eV_per_atom": 0.4, "mean_states_per_eV_per_atom_in_ranges_from_the_fermi_level": {"−1.5 to 0 eV": 0.61, "−0.3 to 0 eV": 0.4, "0 to 0.3 eV": 0.48, "0 to 1.5 eV": 0.62}, "shares_at_the_fermi_level_percent": {"Nb 4d": 67, "Cr 3d": 16, "Si 3p": 10, "the rest": 7}, "states_at_the_fermi_level_per_eV_per_atom_of_its_element": {"Nb 4d": 0.54, "Cr 3d": 0.51, "Si 3p": 0.11}}, "ground_state": {"method": "r²SCAN", "program": "our DFT code", "energy_above_hull_meV_per_atom": 0, "magnetic_order": "antiferromagnetic"}, "notes_on_the_results": {"notes": ["Within 1.5 eV of the Fermi level the density of states, per eV and atom and averaged over about 0.1 eV, is highest (0.93) at the lower end of that range. Within 1.5 eV of the Fermi level it is lowest (0.40) at the Fermi level."]}, "run_times": {"this_property": ["Our DFT code, r²SCAN single point with density of states (32 atoms, 112 k-points, 637-point k-mesh for the density of states, spin-polarised): 2.8 min on 16 vCPUs (AMD EPYC)."]}}